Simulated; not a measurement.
{"formula": "Ca3Pd4Sn2P2", "space_group": "P-3m1", "property": "optical response and colour of a metal", "method": {"name": "r²SCAN", "program": "dft", "known_error": "In our tests on 21 metals, its reflectance near 633 nm missed the measured one by 4 percentage points in the median, but by 19 to 28 in copper, TiN and AuAl₂, and in an earlier test by 38 in VN."}, "notes": ["The spectrum is that of independent particles, without local fields or spin–orbit coupling. The free electrons' damping isn't calculated, but taken as 0.1 eV. The transitions between bands are smeared by 0.1 eV, and their lifetimes, which would smooth peaks and dips, are left out.", "A reflectance is a flat surface's at normal incidence, and the colour is that of its mirror reflection in daylight. They and ε are means over polarisations. The film is free-standing and has that mean ε, and the sunlight is AM1.5G. The sphere is far smaller than the wavelength, and a value for a range is a mean over photon energy.", "The lowest plasmon is taken as the first energy at which ε₁ rises through zero with an ε₂ under 2, or under 5 if that zero is sharp. The strongest peak of energy loss can lie far higher."], "values": {"unscreened_plasma_energy_of_free_electrons_eV": 3.86, "least_unscreened_plasma_energy_over_polarisations_eV": 0.91, "polarisation_of_plasmon_and_onset": "across c", "lowest_plasmon_eV": 1.43, "interband_onset_eV": null, "width_of_clear_window_above_plasmon_eV": 0.0, "reflectance_percent": {"450 nm": 53, "550 nm": 49, "633 nm": 43, "650 nm": 40}, "permittivity_at_633_nm": {"ε1": 18, "ε2": 14}, "interband_ε2": {"0.5 eV": 14, "0.75 eV": 10, "1 eV": 10, "1.25 eV": 6.7, "1.5 eV": 4.5, "2 eV": 16, "3 eV": 11, "5 eV": 6.1}, "colour_CIELAB": {"L*": 75, "a*": -3, "b*": -4, "C*": 5}, "sunlight_absorbed_by_an_opaque_piece_percent": 50, "daylight_through_a_10_nm_film_percent": 19, "width_of_hyperbolic_range_eV": 0.39, "absorption_of_a_small_sphere_in_water_um2_per_um3": {"400 to 700 nm": 13, "700 to 1350 nm": 9.1}, "mean_interband_ε2_from_800_to_2500_nm": 8.4}, "structure": {"cell": {"a": 4.379, "c": 13.484}, "sites": [["Ca", "1a", 0, 0, 0], ["Ca", "2c", 0, 0, 0.2603], ["Pd", "2d", "1/3", "2/3", 0.1363], ["Pd", "2d", "1/3", "2/3", 0.6376], ["Sn", "2d", "1/3", "2/3", 0.4361], ["P", "2d", "1/3", "2/3", 0.8459]], "relaxed_in": "r²SCAN", "starting_structure": "a calculated one from the Alexandria database"}, "ground_state": {"method": "r²SCAN", "program": "dft", "energy_above_hull_meV_per_atom": 88, "magnetic_order": "none"}, "notes_on_the_results": {"notes": ["The free electrons' plasma energy is 3.86 eV (4.7 across c and 0.9 along c). The plasmon is given for light polarised across c, where the crystal conducts best. With the transitions between bands, the lowest plasmon lies at 1.43 eV, where that polarisation's ε₁ rises through zero and ε₂, with the free electrons' part, is 4.0. With such a loss a zero counts only if its width is under a fifth of its energy, and this one's width is 0.19 eV, which depends on the assumed damping. By axis, the lowest plasmons are: 1.43 eV across c and none under 8 eV (a zero at 5.01 eV is too damped) along c.", "Up to 8 eV, the mean ε₂ of the transitions between bands has a local peak of 25 at 2.3 eV. For light polarised across c, the ε₂ of the transitions between bands is already over 1 at 0.3 eV, the lowest energy that is looked at, so no onset is given. It is over 1 at the plasmon, so no clear window, in which it would stay under 1, opens there.", "At 633 nm, by axis, ε is 11 + 9.0i across c and 31 + 25i along c. Depending on the polarisation, it reflects 36% across c and 55% along c, a contrast of 19 points.", "Between 0.5 and 5 eV, a small sphere of it in water absorbs with its most prominent peak at 1.37 eV, where its cross-section for each volume is 22 μm² per μm³ and ε is −2.7 + 4.4i for the polarisation that absorbs most. By 5 eV that cross-section has risen further, to 66. The sphere's plasmon needs ε₁ near −3.5 and a small ε₂.", "From 0.52 eV to 0.91 eV the crystal is hyperbolic: ε₁ is negative for one polarisation and positive for another, and in both larger in size than ε₂. The loss matters least at 0.58 eV, where ε is −50 + 27i across c and 11 + 5.3i along c. Its lower end is set by the positive ε₁, and just beyond it ε is 9.2 + 9.5i along c. Its upper end is set by the negative ε₁, and just beyond it ε is −15 + 16i across c. The next widest such range is from 1.01 to 1.29 eV."]}, "run_times": {"this_property": ["r²SCAN single point with independent-particle optics (11 atoms, 400 k-points, 171 bands, k·p interpolation between the k-points): 2.6 min on 4 vCPUs (Intel Xeon)."]}}